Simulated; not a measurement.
{"formula": "MnGa4Al", "space_group": "I4/mcm", "property": "magnetocrystalline anisotropy and orbital moments", "method": {"name": "r²SCAN with spin–orbit coupling, in the projected form, by second variation, summed by tetrahedra", "program": "dft", "known_error": "On 20 ferromagnetic metals in our tests, given their measured structures and orders, it had the measured easy direction for 16 and the anisotropy constant within a factor of two for 10, but another order can reverse its sign. r²SCAN has no unique form for spins that can tilt. On 60 random magnets with small cells, in the DFT code but with smearing, older PAW data and coarser k-meshes, the spin–orbit part in its multicollinear form, which we trust less, differed from the projected form's by a median of 21%, and had the other sign for 6. In the projected form, second variation came within 10% of self-consistent runs for 56 of the 58 of those that had both."}, "notes": ["In the calculated order, spins are opposed in all of the Mn–Mn pairs at 4.49 Å and in none at 4.93 Å. The real crystal's pattern can be another.", "The anisotropy is for 0 K, and includes the dipolar energy. We haven't tested the orbital moments against measurements.", "The remaining notes are on the crystal's structure and ground state.", "r²SCAN can give a metal moments that are too large, or that the real one lacks, and can choose the wrong order."], "values": {"anisotropy_constant_MJ_per_m3": -0.21, "anisotropy_energy_meV_per_magnetic_atom": -0.13, "easy_plane_at_right_angles_to": "c", "direction_is_clear_of_the_k_point_error": true, "orbital_moments_μB": {"spins along c": {"Mn": 0.015}, "spins along a": {"Mn": 0.019}}}, "structure": {"cell": {"a": 6.353, "c": 9.857}, "sites": [["Mn", "4a", 0, 0, 0.25], ["Ga", "16l", 0.1581, 0.6581, 0.1418], ["Al", "4c", 0, 0, 0]], "relaxed_in": "r²SCAN", "starting_structure": "a calculated one from the Alexandria database"}, "ground_state": {"method": "r²SCAN", "program": "dft", "energy_above_hull_meV_per_atom": 83, "magnetic_order": "antiferromagnetic"}, "notes_on_the_results": {"notes": ["Spin–orbit coupling is added to the collinear state by second variation. In r²SCAN the spin moments within atomic spheres are Mn ±2.77, Al ±0.05 μB.", "The spins lie in the plane at right angles to c. Along c they cost 0.132 meV per magnetic atom more, so K = −0.212 MJ/m³, to within about 0.010 from the k-points and how they are summed.", "In meV per magnetic atom, the energy along a less that along c is made of −0.148 from spin–orbit coupling in second variation with smearing, +0.005 from removing the smearing and +0.011 from the dipolar fields between the atoms (without a sample's shape). Half the change in each element's spin–orbit energy is Mn −0.120, Ga −0.035, Al +0.006. That splits what two elements cause together equally between them, and would add up to the first part if second order were exact.", "Orbital moments are means over a site's atoms, projected on orthogonalised (Löwdin) atomic orbitals, in second variation, and positive where parallel to the atom's spin.", "The dipolar part is summed over the spin density of the run without spin–orbit coupling. It leaves out each atom's field on itself, taking an atom to be all the points that lie nearest to it. With touching spheres as the atoms, it would be +0.010 meV per magnetic atom, in place of +0.011.", "In its projected form, r²SCAN sees the spin density only along the direction that is being tested, so a tilt of the spins away from that direction has no exchange field.", "The finest k-mesh has 864 points. The directions' energies are summed on it by tetrahedra, which have no smearing but converge more slowly with the k-mesh. The density, the spin and orbital moments and the elements' shares have a Gaussian smearing of 0.1 eV. The PAW data and the cutoff, of 528 eV, are the defaults of the DFT code."]}, "run_times": {"this_property": ["r²SCAN single point (24 atoms, 108 k-points, spin-polarised): 50 s on 8 vCPUs (Intel Xeon).", "NumPy and SciPy, dipolar sum over the spin density: 22 s on 8 vCPUs (Intel Xeon).", "r²SCAN single point with force-theorem magnetic anisotropy, continued from the converged state (24 atoms, 108 k-points, 864-point k-mesh for the non-self-consistent bands, spin-polarised): 7.3 min on 8 vCPUs (Intel Xeon).", "Together these used 68 vCPU-minutes."]}}